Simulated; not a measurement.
{"formula": "Zr2V3Co", "space_group": "R-3m", "property": "optical response and colour of a metal", "method": {"name": "r²SCAN", "program": "dft", "known_error": "In our tests on 21 metals, its reflectance near 633 nm missed the measured one by 4 percentage points in the median, but by 19 to 28 in copper, TiN and AuAl₂, and in an earlier test by 38 in VN."}, "notes": ["The spectrum is that of independent particles, without local fields or spin–orbit coupling. The free electrons' damping isn't calculated, but taken as 0.1 eV. The transitions between bands are smeared by 0.1 eV, and their lifetimes, which would smooth peaks and dips, are left out.", "A reflectance is a flat surface's at normal incidence, and the colour is that of its mirror reflection in daylight. They and ε are means over polarisations. The film is free-standing and has that mean ε, and the sunlight is AM1.5G. The sphere is far smaller than the wavelength, and a value for a range is a mean over photon energy.", "The lowest plasmon is taken as the first energy at which ε₁ rises through zero with an ε₂ under 2, or under 5 if that zero is sharp. The strongest peak of energy loss can lie far higher. Over 8 eV ε₁ often grazes zero, so the plasmon can be many eV wide, and another zero could have counted. Its energy hasn't been tested against measurement.", "The remaining notes are on the crystal's structure and ground state.", "r²SCAN puts the magnetic metals Cr, Fe and Co too low in energy beside many of their compounds, so one that has been made can seem unstable, most of all where that element is among its competing phases."], "values": {"unscreened_plasma_energy_of_free_electrons_eV": 2.78, "least_unscreened_plasma_energy_over_polarisations_eV": 2.68, "polarisation_of_plasmon_and_onset": "none, as they are those of the mean ε", "lowest_plasmon_eV": 9.57, "interband_onset_eV": null, "reflectance_percent": {"450 nm": 55, "550 nm": 61, "633 nm": 63, "650 nm": 64}, "permittivity_at_633_nm": {"ε1": -6.9, "ε2": 28}, "interband_ε2": {"0.5 eV": 89, "0.75 eV": 67, "1 eV": 57, "1.25 eV": 55, "1.5 eV": 52, "2 eV": 27, "3 eV": 21, "5 eV": 11}, "plasmonic_quality_−ε1/ε2_at_633_nm": 0.25, "colour_CIELAB": {"L*": 82, "a*": 2, "b*": 4, "C*": 5}, "sunlight_absorbed_by_an_opaque_piece_percent": 36, "daylight_through_a_10_nm_film_percent": 18, "width_of_hyperbolic_range_eV": 0.0, "absorption_of_a_small_sphere_in_water_um2_per_um3": {"400 to 700 nm": 12, "700 to 1350 nm": 2.8}, "mean_interband_ε2_from_800_to_2500_nm": 61}, "structure": {"cell": {"a": 5.139, "c": 12.432}, "sites": [["Zr", "6c", 0, 0, 0.374], ["V", "9d", 0.5, 0, 0.5], ["Co", "3a", 0, 0, 0]], "relaxed_in": "r²SCAN", "starting_structure": "a calculated one from the Alexandria database"}, "ground_state": {"method": "r²SCAN", "program": "dft", "energy_above_hull_meV_per_atom": 12, "magnetic_order": "none"}, "notes_on_the_results": {"notes": ["The free electrons' plasma energy is 2.78 eV (2.7 across c and 3.0 along c). The mean ε₁ first rises through zero at 0.24 eV, but with an ε₂ of 130 that is too damped to count as a plasmon. The lowest zero that is sharp, or has little loss, is the plasmon at 9.57 eV.", "The mean ε₂ of the transitions between bands is already over 1 at 0.3 eV, the lowest energy that is looked at, so no onset is given. A clear window, in which it stays under 1 just above the plasmon, is looked for only where the plasmon lies under 5 eV.", "At 633 nm, depending on the polarisation, it reflects 61% across c and 68% along c, a contrast of 7 points.", "Between 0.5 and 5 eV, a small sphere of it in water absorbs with its most prominent peak at 4.76 eV, where its cross-section for each volume is 59 μm² per μm³ and ε is −4.5 + 7.7i for the polarisation that absorbs most. The sphere's plasmon needs ε₁ near −3.5 and a small ε₂.", "From 2.46 eV to 2.85 eV, ε₁ is negative for one polarisation and positive for another, and that is the widest of several such stretches. But to count as hyperbolic it has to be larger in size than ε₂ in both, and no such range is 0.05 eV wide. Within that stretch it comes nearest at 2.68 eV, where ε is 3.0 + 21i across c and −6.7 + 17i along c."]}, "run_times": {"this_property": ["r²SCAN single point with independent-particle optics (6 atoms, 9×9×9 k-mesh, 101 bands, k·p interpolation between the k-points): 57 s on 4 vCPUs (AMD EPYC)."]}}